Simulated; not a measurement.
{"formula": "C13H18N2O", "space_group": "P2_1", "property": "spin–orbit splittings at the band edges", "method": {"name": "r²SCAN with spin–orbit coupling", "program": "dft", "known_error": "In our tests on 11 semiconductors with no atom heavier than tellurium, r²SCAN's split-off energies were typically 5% under the measured ones (in Carrier and Wei, arXiv:cond-mat/0403409), while its gaps are usually too narrow, and its spin splittings have had only one test against measurement (Sakano et al., arXiv:1205.3005)."}, "notes": ["The bands, and so the gap, were made self-consistent with spin–orbit coupling, with no atom moved.", "Coordinates of k are in the reciprocal axes of the conventional cell.", "The remaining notes are on the crystal's structure and ground state.", "In a crystal of molecules, the gap in r²SCAN+rVV10 was typically 35 to 45% narrower than by G₀W₀ in our tests."], "values": {"r²SCAN_gap_without_the_coupling_eV": 3.87, "r²SCAN_gap_with_the_coupling_eV": 3.87, "valence_top_at": "zone-boundary point k = (0, 0, 0.5)", "conduction_bottom_at": "zone-boundary point k = (0, 0, 0.5)", "valence_spin_splitting_meV": 0, "valence_spin_splitting_coefficient_α_eV_Å": "under 0.05", "conduction_spin_splitting_meV": 0, "conduction_spin_splitting_coefficient_α_eV_Å": "under 0.05"}, "structure": {"cell": {"a": 6.697, "b": 7.849, "c": 11.344, "beta": 103.83}, "sites": [["C", "2a", 0.0223, 0.0052, 0.1944], ["C", "2a", 0.0539, 0.7152, 0.6591], ["C", "2a", 0.1291, 0.5, 0.0313], ["C", "2a", 0.132, 0.4399, 0.916], ["C", "2a", 0.154, 0.2645, 0.4237], ["C", "2a", 0.2006, 0.8729, 0.2288], ["C", "2a", 0.214, 0.1676, 0.5449], ["C", "2a", 0.2672, 0.437, 0.1338], ["C", "2a", 0.2745, 0.314, 0.9056], ["C", "2a", 0.3578, 0.9344, 0.3384], ["C", "2a", 0.3731, 0.0279, 0.5458], ["C", "2a", 0.4089, 0.3122, 0.1226], ["C", "2a", 0.4119, 0.2505, 0.008], ["H", "2a", 0.0183, 0.5972, 0.0402], ["H", "2a", 0.0891, 0.1232, 0.1691], ["H", "2a", 0.0897, 0.8066, 0.7353], ["H", "2a", 0.0762, 0.1106, 0.5651], ["H", "2a", 0.1471, 0.4008, 0.443], ["H", "2a", 0.1337, 0.7518, 0.2478], ["H", "2a", 0.2211, 0.5067, 0.7232], ["H", "2a", 0.1732, 0.7292, 0.6087], ["H", "2a", 0.1448, 0.8905, 0.4276], ["H", "2a", 0.276, 0.2511, 0.375], ["H", "2a", 0.2727, 0.8561, 0.1529], ["H", "2a", 0.2634, 0.4849, 0.2229], ["H", "2a", 0.2764, 0.257, 0.618], ["H", "2a", 0.2783, 0.2641, 0.8169], ["H", "2a", 0.4031, 0.9562, 0.6308], ["H", "2a", 0.5177, 0.0827, 0.5354], ["H", "2a", 0.5126, 0.2592, 0.2024], ["H", "2a", 0.5202, 0.1518, 0.9985], ["O", "2a", 0.4806, 0.5049, 0.6682], ["N", "2a", 0.0701, 0.5392, 0.7031], ["N", "2a", 0.2988, 0.9134, 0.4438]], "relaxed_in": "r²SCAN+rVV10", "starting_structure": "a measured one from the Crystallography Open Database"}, "ground_state": {"method": "r²SCAN+rVV10", "program": "dft", "energy_above_hull_meV_per_atom": 133, "magnetic_order": "none"}, "notes_on_the_results": {"notes": ["Without the coupling, neither edge is a threefold level that lies clear of the other bands, so no split-off energy is given.", "Spins at the valence edge: the band's two branches lie within 1 meV of each other. Near the zone-boundary point k = (0, 0, 0.5) they have no splitting that is linear in k, or one with a coefficient under 0.05 eV Å.", "Spins at the conduction edge: the band's two branches lie within 1 meV of each other. Near the zone-boundary point k = (0, 0, 0.5) they have no splitting that is linear in k, or one with a coefficient under 0.05 eV Å.", "The remaining notes are on the crystal's structure and ground state.", "Its volume ends 8% smaller than in the measured structure from which it began. The calculation leaves out thermal and zero-point expansion."]}, "run_times": {"this_property": ["r²SCAN single point, 2 runs (68 atoms): 8 s (24 k-points) and 36 s (72 k-points) on 16 vCPUs.", "r²SCAN single point with band energies, 2 runs (68 atoms, 24 k-points): 20 s (bands at 32 k-points) and 31 s (bands at 68 k-points) on 16 vCPUs (AMD EPYC).", "r²SCAN+SOC single point with band energies (68 atoms, 24 k-points, with a search for the band edges over many further k-points): 3.3 min on 16 vCPUs (Intel Xeon).", "Together these used 78 vCPU-minutes."]}}